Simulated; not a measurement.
{"formula": "K2HgZn2H6", "space_group": "P-1", "property": "orbital make-up of the electronic states", "method": {"name": "r²SCAN, with Löwdin's projections of the states", "program": "our DFT code", "known_error": "In our tests on 61 crystals, our DFT code and VASP agreed within 0.05 eV on a centre and 1 point on a share nine times in ten, but another choice of orbitals often changes a share by 10 to 60% of itself, and typically moves a centre by 0.1 eV, or by 0.3 for an early metal's d and 0.7 for a metal's p."}, "notes": ["Our DFT code projects the states on free atoms' orbitals, made orthogonal by Löwdin's method, and our own script averages over energy, so counts and shares are approximate.", "A shell's centre is the mean energy of the middle 80% of its filled states, over all its element's atoms, and its marks are the means around their 10% and 90% points. Its count includes its share of the bonds, so a formally empty shell has one too.", "In our tests against measurement (in arXiv:1505.05245 and arXiv:2007.11150), r²SCAN put the d states of Zn and Cd 1.6 to 3.2 eV too high.", "Energies are from the valence-band top, and states are counted down to −12 eV, or −17 for K 3p, Hg 5d and Zn 3d. A shell may have gaps between its marks, so its centre is a mean and needn't be a level. Weight in a distant band can pull a mark far out, and the centre too.", "The shares of the highest filled and the lowest empty state are means over any states that are degenerate with them. Those within 0.3 eV can differ, since a flatter band nearby can outweigh that state.", "These states are calculated without spin–orbit coupling, which would split Hg 5d.", "The remaining notes are on the crystal's structure and ground state.", "The gap in r²SCAN is typically 20 to 30% too narrow, by our tests.", "With spin–orbit coupling a gap in r²SCAN is usually too narrow, so it needn't be nearer the real one than the gap without."], "caution": "Some of these results are doubtful; see the notes after them.", "structure": {"cell": {"a": 5.16, "b": 6.45, "c": 6.972, "alpha": 100.78, "beta": 103.69, "gamma": 106.96}, "sites": [["K", "2i", 0.4395, 0.7022, 0.2588], ["Hg", "1a", 0, 0, 0], ["Zn", "2i", 0.1739, 0.6394, 0.6653], ["H", "2i", 0.1784, 0.4218, 0.4621], ["H", "2i", 0.2054, 0.5369, 0.8576], ["H", "2i", 0.3809, 0.8659, 0.6492]], "relaxed_in": "r²SCAN", "starting_structure": "a calculated one from the Alexandria database"}, "values": {"filled_shells": {"K 3p": {"electrons_per_atom": 6.0, "centre_eV": -12.82, "lower_mark_eV": -12.9, "upper_mark_eV": -12.8}, "Hg 5d": {"electrons_per_atom": 10.0, "centre_eV": -5.03, "lower_mark_eV": -5.2, "upper_mark_eV": -4.9}, "Zn 3d": {"electrons_per_atom": 10.0, "centre_eV": -5.38, "lower_mark_eV": -6.0, "upper_mark_eV": -4.5}, "H 1s": {"electrons_per_atom": 1.6, "centre_eV": -1.92, "lower_mark_eV": -5.9, "upper_mark_eV": -0.5}}, "shares_within_0.3_eV_of_the_valence_band_top_percent": {"H 1s": 61, "Zn 3d": 8, "the rest": 31}, "shares_within_0.3_eV_of_the_conduction_band_bottom_percent": {"H 1s": 3, "the rest": 97}, "shares_of_the_highest_filled_state_percent": {"H 1s": 58, "Zn 3d": 7, "the rest": 35}, "shares_of_the_lowest_empty_state_percent": {"H 1s": 1, "the rest": 99}}, "ground_state": {"method": "r²SCAN", "program": "our DFT code", "energy_above_hull_meV_per_atom": 47, "magnetic_order": "none"}, "notes_on_the_results": {"notes": ["The highest energy at which K 3p holds most of the states is −12.71 eV, and the next band begins 6.30 eV above that.", "The rest of the states lies in shells that aren't named, such as most elements' outer s, or in no orbital, as between the atoms. At the conduction-band bottom it is so large that the named shells are a poor description. Most metals' empty p shells aren't projected on, so their neighbours' counts and shares take in part of that weight."]}, "run_times": {"this_property": ["Our DFT code, r²SCAN single point with density of states (11 atoms, 120 k-points, 1,080-point k-mesh for the density of states): 61 s on 16 vCPUs (Intel Xeon)."]}}